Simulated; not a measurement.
{"formula": "SiC", "space_group": "P6_3mc", "property": "point defect", "of": {"defect": "Sc on C's site", "site": ["C", "2b", "1/3", "2/3", 0.4381]}, "method": {"name": "DD-RSH-CAM supercell at one k-point, with the atoms relaxed from where r²SCAN left them after a search in PBEsol, and corrected for its size, with r²SCAN's changes of energy in a larger supercell of 184 atoms", "program": "VASP 6.6.1, with our DFT code for the band gap and the permittivities, our DFT code for the search for higher spins, and pydefect 0.10.1 for the correction", "known_error": "This sort of defect wasn't checked systematically, but donors' levels deeper than 0.1 eV were 0.4 eV from measured ones on average, and anion vacancies' 0.2 eV; those tests had no larger supercell and no relaxation in the hybrid. This method failed a later check on 3d metals on a host atom's site, though it would have passed without the cases in Ge. It missed 4 of 13 measured levels, and we allowed at most a fifth. With each missed one put at a band edge, it was off by 27% of the gap on average, and a guess of mid-gap by 28%. That leaves out 32 more, which it hadn't settled or hadn't been run for. Of the 8 in hosts other than Ge it missed 1, and was off by 19%, against that guess's 23%."}, "notes": ["Where Sc has a partly filled d or f shell, its levels are less sure, since its starting structures and spins come from semilocal functionals, and a hybrid too can misplace such a shell.", "The remaining notes are on the crystal's structure and ground state.", "A crystal with this formula and space group has been made, but this one began from another, predicted structure, and needn't have the same arrangement of atoms.", "The gap in r²SCAN is typically 20 to 30% too narrow, by our tests."], "caution": "Some of these results are doubtful; see the notes after them.", "structure": {"cell": {"a": 3.078, "c": 10.076}, "sites": [["Si", "2a", 0, 0, 0], ["Si", "2b", "1/3", "2/3", 0.2501], ["C", "2a", 0, 0, 0.1874], ["C", "2b", "1/3", "2/3", 0.4381]], "relaxed_in": "r²SCAN", "starting_structure": "a calculated one from the Alexandria database"}, "values": {"host_band_gap_eV": 3.36, "stable_charges": [3, 2, 1, 0, -1], "further_charges_may_be_stable": true, "transition_levels": [{"charges": "+3/+2", "above_valence_band_eV": 0.7, "below_conduction_band_eV": 2.66}, {"charges": "+2/+1", "above_valence_band_eV": 1.16, "below_conduction_band_eV": 2.2}, {"charges": "+1/0", "above_valence_band_eV": 2.91, "below_conduction_band_eV": 0.45}, {"charges": "0/-1", "above_valence_band_eV": 3.05, "below_conduction_band_eV": 0.3}], "capture_of_a_carrier": {"charge_before": -1, "captures": "hole", "zero_phonon_line_eV": 3.05, "relaxation_energy_eV": 0.43, "mean_phonon_energy_meV": 48, "huang_rhys_factor": null, "classical_barrier_to_nonradiative_capture_eV": null, "emission_peak_if_radiative_eV": 2.62, "emission_width_at_300_K_eV": 0.4}}, "measured": ["Measured on SiC (6H, P63mc): defect level above the valence band 0.24 eV (for Sc, acceptor, first of two levels, thermal ionisation energy).", "Measured on SiC (6H, P63mc): defect level above the valence band 0.24 eV (for Sc, acceptor).", "Measured on SiC (6H, P63mc): defect level above the valence band 0.55 eV (for Sc, acceptor, thermal ionisation energy, one of two values, Hall or admittance spectroscopy)."], "ground_state": {"method": "r²SCAN", "program": "our DFT code", "energy_above_hull_meV_per_atom": 0, "magnetic_order": "none"}, "notes_on_the_results": {"notes": ["Charges from +3 to −2 were calculated, in a supercell of 96 atoms whose images lie 10.1 Å apart. There, at one mean-value k-point, away from Γ, VASP relaxed 59 defect structures with PBEsol, and then, with r²SCAN, the best at each charge that the defect held. A relaxation stops, often at its first step in the second functional, once it is predicted to gain under 4 meV more in the first or 8 meV in the second, and that gain is counted. One that runs out of steps may have up to 50 meV left. The size correction (after Kumagai and Oba) uses a static permittivity of 9.8 to 10.4 by axis. Each of two sites of C had its own search through the charges. The numbers here are for the site C2, on which the defect costs least in r²SCAN, to within 0.05 eV, at a charge of 0.", "VASP then relaxed the perfect cell and seven of the defect's structures in DD-RSH-CAM, on the same lattice. The perfect cell's atoms hardly moved. The valence-band top is the perfect cell's highest level, moved by r²SCAN's step from its k-point to the true top, and the gap of 3.4 eV is DD-RSH-CAM's by our DFT code. DD-RSH-CAM's share of exact exchange falls from 100% at short range to 15% at long range, which is the inverse of the crystal's electronic permittivity, and is half way between at 0.3 Å.", "With r²SCAN, VASP also relaxed the states that are stable or nearly so in a larger supercell, of 184 atoms whose images lie 13.0 Å apart, and corrected them likewise. That changed their energies by −0.05 eV at +3, +0.01 eV at +2, −0.03 eV at +1, +0.02 eV at 0 and −0.02 eV at −1. DD-RSH-CAM wasn't run in that cell, and its energies at those charges are given the same changes.", "As the Fermi level rises through the gap, the defect's charge goes from +3 to +2, then +1, then 0, then −1. (+3/+2) lies 0.70 eV above the valence-band top and 2.66 eV below the conduction-band bottom. (+2/+1) lies 1.16 eV above the valence-band top and 2.20 eV below the conduction-band bottom. (+1/0) lies 2.91 eV above the valence-band top and 0.45 eV below the conduction-band bottom. (0/−1) lies 3.05 eV above the valence-band top and 0.30 eV below the conduction-band bottom.", "Counting from the valence-band top, the study from r²SCAN's energies, in HSE06's gap of 3.1 eV, has (+3/+2) at 0.62 eV; (+2/+1) at 1.10 eV; (+1/0) at 2.59 eV. That puts (+3/+2) 2.52 eV, (+2/+1) 2.04 eV and (+1/0) 0.56 eV below HSE06's conduction-band bottom. That study's energy at a charge of 0 isn't plain r²SCAN's, whose self-interaction tends to spread a carrier. The trapped electron's energy is taken from its orbital, as calculated in the same structure without that carrier.", "At a charge of −1, it has 4 C at 2.28 to 2.40 Å and 6 Si at 2.35 to 2.78 Å, where C had 4 Si at 1.89 Å (of which 1 Si is now 2.91 Å away), and lies 1.4 Å off the site, and one Si atom has moved 0.8 Å away from the defect's site. At a charge of 0, with one unpaired electron and 64% of the atoms' spin on one Sc, it has 4 C at 2.21 to 2.46 Å and 6 Si at 2.23 to 2.66 Å, where C had 4 Si at 1.89 Å (of which 1 Si is now 2.96 Å away), and lies 1.5 Å off the site. At a charge of +1, it has 4 C at 2.18 to 2.45 Å and 5 Si at 2.24 to 2.49 Å, where C had 4 Si at 1.89 Å (of which 1 Si is now 3.03 Å away), and lies 1.5 Å off the site. At a charge of +2, with one unpaired electron and 39% of the atoms' spin on one Sc, it has 4 C at 2.18 to 2.42 Å and 5 Si at 2.25 to 2.47 Å, where C had 4 Si at 1.89 Å (of which 1 Si is now 3.21 Å away), and lies 1.5 Å off the site. At a charge of +3, with two unpaired electrons and 46% of the atoms' spin on one Sc, it has 4 C at 2.17 to 2.43 Å and 5 Si at 2.32 to 2.48 Å, where C had 4 Si at 1.89 Å (of which 1 Si is now 3.31 Å away), and lies 1.5 Å off the site.", "Where a closed shell's last filled and first empty orbitals lay close in energy and were at least partly localised, our DFT code relaxed it in r²SCAN both without spin and as a triplet, in the first supercell. For the charge of −1, where they lay 0.63 eV apart, the triplet lies 0.18 eV higher than the closed shell once the spread carriers have moved with the band edges (0.14 eV higher before). So the spin at −1 is unsure in r²SCAN. Our DFT code then ran DD-RSH-CAM on both spins, each held at its own structure in r²SCAN. In DD-RSH-CAM the triplet at −1 is 0.20 eV higher than the closed shell. At the closed shell's structure instead, the triplet lies 0.44 eV higher than the closed shell. The spins' order may differ in the larger supercell, where they weren't compared. No state with opposed spins and no net moment was sought.", "The defect's own relaxation in DD-RSH-CAM gained 0.02 eV at +3, 0.02 eV at +2, 0.01 eV at +1, 0.01 eV at 0, 0.01 eV at −1 and 0.01 eV at −2. With self-interaction taken out, the study in r²SCAN traps an electron 0.56 eV from the conduction-band bottom, at a charge of 0. Methods can differ by half an eV or more on such a carrier, even on one structure.", "At a charge of −1 the defect can capture a hole from the valence-band top, which frees 3.05 eV. The atoms then move, by 2.8 amu^½ Å in mass-weighted distance, and give 0.43 eV to phonons, so the emission peaks at 2.62 eV. Of that relaxation, 0.09 eV is the correction for the cell's size, mostly for the ions' polarisation beyond it. The motion and its forces are only those within the cell. By the forces that set off that motion, the phonons' mean energy is 48 meV. That makes the band 0.34 eV wide at half its height in the cold, and 0.40 eV at 300 K. The classical barrier to capture and the Huang–Rhys factor are too sensitive to the small forces that were left on the initial structure to be given. Any error in DD-RSH-CAM's gap passes into these energies. Stiff modes rule the phonons' mean energy, so a Huang–Rhys factor made from it would be a lower bound. This hybrid's light wasn't checked against measurement.", "The levels on the other site are only for information, and are from r²SCAN's energies in the first supercell, counted from HSE06's valence-band top. On C1 it costs 0.21 eV more in mid-gap, and has (+3/+2) at 1.02 eV; (+2/+1) at 1.82 eV; (+1/0) at 2.56 eV.", "No charge more positive than +3 was calculated, though it may reach one, so a level may be missing. Each charge's spin was chosen at a k-point that splits degenerate levels, and in PBEsol unless another came close there or a triplet was run as above, so a higher one may be the true one. Only the nearest neighbours are listed, so longer bonds may be left out. An element's sites are numbered in the order in which the structure lists them.", "No starting structure put a second electron into the first one's distortion, so a state with two may lie lower than any here, which would deepen its level or add one.", "The charge 0 is stable by only 0.07 eV, which is within this method's error, so it may not be stable at all.", "The functionals r²SCAN, HSE06 and DD-RSH-CAM agree that this defect can turn positive (a donor level), but not on whether it can also turn negative (an acceptor level): in r²SCAN it is stable at a charge of +3, +2, +1 and 0; in HSE06 and DD-RSH-CAM at +3, +2, +1, 0 and −1. A level counts here however deep it is, and needn't dope the crystal. Further charges may be stable in each. Of the levels that can be compared, (+1/0) differs most: r²SCAN, HSE06 and DD-RSH-CAM put it 82%, 88% and 87% of the way up their gaps, and differ by 6% of the gap. These results aren't independent: each hybrid starts from r²SCAN's structures and spins and tries no other charge, and r²SCAN takes HSE06's band edges."]}, "run_times": {"this_property": ["Our DFT code, r²SCAN DFPT permittivity and Born charges with their ground state (8 atoms, 192 k-points, further k-points of its own for the field's response): 10 s on 4 vCPUs (AMD EPYC).", "Our DFT code, RPA@r²SCAN dielectric matrix at one q-point with its ground state (8 atoms, 9 k-points, 742 empty bands, 150 eV screening cutoff): 9 s on 4 vCPUs (AMD EPYC).", "Our DFT code, DD-RSH-CAM single point (8 atoms, 192 k-points): 10 s on 16 vCPUs (AMD EPYC).", "Our DFT code, DD-RSH-CAM's screened stand-in single point with band energies (8 atoms, 192 k-points, bands at 2 k-points): 21 s on 16 vCPUs (AMD EPYC).", "Our DFT code, r²SCAN single point (8 atoms, 192 k-points): 10 s on 4 vCPUs (Intel Xeon).", "Our DFT code, HSE06 single point with band energies (8 atoms, 192 k-points, bands at 2 k-points): 10 s on 16 vCPUs (Intel Xeon).", "Our DFT code, r²SCAN single point with band energies (8 atoms, 300 k-points, bands at 4 k-points): 7 s on 4 vCPUs (Intel Xeon).", "Our DFT code, r²SCAN DFPT Γ-point phonons, permittivity and Born charges with their ground state (8 atoms, 192 k-points, further k-points of its own for the field's response): 13 s on 16 vCPUs (Intel Xeon).", "pydefect, finite-size charge corrections, 84 runs: 1 to 5 s each on 4 vCPUs (AMD EPYC), summing to 3.6 min.", "Our DFT code, r²SCAN relaxation of a supercell's atoms, to compare its spins, 2 runs (96 atoms, 1 k-point): 28 s (2 steps) and 3.5 min (spin-polarised, 7 steps) on 4 vCPUs (Intel Xeon).", "Our DFT code, DD-RSH-CAM single point of a supercell, to compare its spins, 3 runs (96 atoms, 1 k-point): from 1.7 min to 18 min (spin-polarised) on 4 vCPUs (Intel Xeon), summing to 28 min.", "Its runs, timed or not, include those on the perfect crystal, and the semilocal search for the defect's structures."]}}